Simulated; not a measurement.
{"material": "amorphous Mg₀.₆Al₀.₄O₀.₈₇N₀.₂₂ on 4H-SiC", "family": "amorphous insulators on GaN and silicon carbide", "design": {"channel": "4H-SiC", "host": "Mg", "guest": "Al", "share": 0.4, "nitrogen": 0.2}, "what": "one cell of amorphous Mg₀.₆Al₀.₄O₀.₈₇N₀.₂₂", "formula": "Al26Mg39N14O57", "method": "Quenched from the melt with the learned potential PET-MAD, which also gave the vibrations, and relaxed with its cell in r²SCAN (our DFT code). The gap with vibrations is from one snapshot, so its difference from the gap at rest is noisy. A gap is at Γ. It passes over one filled level for every 20 anions, and up to as many empty ones that are spread over fewer than ten atoms. The optical permittivity is from r²SCAN in VASP.", "check_against_measurements": {"summary": "Barriers for holes were compared with 18 photoemission values from three groups, mostly of simple oxides on GaN. A change of insulator within one group's values was 0.63 eV off, against 1.03 eV for predicting no change, but among the metal oxides alone it was hardly better than predicting no change. Barriers for electrons failed the same check (1.6 eV off, no better than no change), and oxynitrides, the interface's own dipole and the other properties are unchecked.", "properties": {"barrier for holes": {"bar": "missed, with an error in a change of 0.63 eV, where 0.5 was allowed and predicting no change gives 1.03", "least_change_taken_as_resolved": "0.65 eV"}}, "failed": {"barrier for electrons": "an error in a change of 1.63 eV, against a bar of 0.50 and 1.60 for predicting no change"}}, "known_limit": "Against 12 measured cases on GaN and SiC, ten of this method's conduction edges were within about 0.8 eV, as often high as low. MgO's was about 3 eV too low, and that of an oxide of Al and Ti 1.5 eV too high. So a change in the barrier for electrons between insulators was no better than predicting none.", "caveats": ["By our own rule, a cell is partly crystallised if its cations' strongest Bragg peak is over half a perfect crystal's. Glassy ones have 0.15 to 0.4 of it, and some lie between.", "The hybrid's gaps of these glasses can miss those of real films by about 2 eV either way. Silica's is 9.9 eV against a measured 8.9 (Afanas'ev and Stesmans, 2000), and MgO's barriers on GaN are 2.3 eV for holes and 0.1 for electrons, against a measured 1.2 and 2.8 (Supardan and colleagues, 2019)."], "quench_ps": 14.4, "partly_crystallised": false, "density_g_cm3": 2.952, "optical_permittivity_zz": 3.131, "gap_ev": {"r2scan": 2.946, "hse06": 3.757, "dielectric_dependent_pbe0": 5.075, "dielectric_dependent_pbe0_with_vibrations": 4.876}, "cations": {"Al": {"anions_around": 4.115, "median_bond_angstrom": 1.808}, "Mg": {"anions_around": 4.59, "median_bond_angstrom": 2.058}}, "largest_force_left_ev_angstrom": 0.055, "structure_from_learned_potential": {"lattice_angstrom": [[11.566, 0.0, 0.0], [0.0, 11.566, 0.0], [0.0, 0.0, 11.566]], "sites_fractional": [["O", 0.3588, 0.6968, 0.7052], ["O", 0.5489, 0.7691, 0.9359], ["Mg", 0.4915, 0.8144, 0.6615], ["O", 0.7144, 0.6492, 0.7779], ["O", 0.9347, 0.6289, 0.6071], ["Mg", 0.1737, 0.4376, 0.1759], ["O", 0.4556, 0.3436, 0.4794], ["Al", 0.7646, 0.2942, 0.739], ["Al", 0.6636, 0.5167, 0.7145], ["O", 0.0315, 0.5426, 0.2555], ["N", 0.1379, 0.5652, 0.7745], ["Al", 0.7517, 0.7961, 0.7815], ["Al", 0.8439, 0.6986, 0.0084], ["Mg", 0.3899, 0.774, 0.8689], ["N", 0.801, 0.4424, 0.6952], ["O", 0.992, 0.2535, 0.4052], ["Mg", 0.8759, 0.5796, 0.7615], ["Mg", 0.6249, 0.3648, 0.965], ["N", 0.456, 0.2825, 0.2239], ["Al", 0.9147, 0.3847, 0.5912], ["N", 0.7159, 0.6361, 0.0788], ["O", 0.5811, 0.4664, 0.8319], ["Mg", 0.37, 0.7089, 0.3114], ["O", 0.2544, 0.0778, 0.9368], ["Al", 0.1307, 0.3211, 0.4518], ["N", 0.1439, 0.7005, 0.5228], ["O", 0.4765, 0.0053, 0.0694], ["N", 0.8961, 0.2377, 0.6557], ["O", 0.8199, 0.8261, 0.9148], ["Mg", 0.1268, 0.2508, 0.0061], ["O", 0.1272, 0.9429, 0.3974], ["Mg", 0.6239, 0.3546, 0.5274], ["O", 0.588, 0.0859, 0.8679], ["Al", 0.0675, 0.6719, 0.1747], ["O", 0.3469, 0.8788, 0.5509], ["O", 0.0735, 0.9126, 0.935], ["Al", 0.0993, 0.7888, 0.394], ["Mg", 0.9681, 0.5705, 0.4201], ["Al", 0.6882, 0.1465, 0.9621], ["Mg", 0.5617, 0.9249, 0.8833], ["O", 0.4933, 0.0588, 0.5342], ["Mg", 0.9136, 0.9904, 0.9612], ["O", 0.7087, 0.8691, 0.2051], ["Mg", 0.6744, 0.5552, 0.2365], ["Al", 0.4184, 0.3946, 0.3356], ["O", 0.6407, 0.0938, 0.271], ["Mg", 0.2168, 0.5503, 0.4134], ["Al", 0.8757, 0.0837, 0.6475], ["Al", 0.4506, 0.5593, 0.161], ["O", 0.3505, 0.6118, 0.9177], ["Mg", 0.0678, 0.5022, 0.9296], ["O", 0.7114, 0.264, 0.4112], ["Mg", 0.8604, 0.2294, 0.0532], ["Mg", 0.9184, 0.4421, 0.1653], ["Al", 0.2956, 0.7294, 0.5636], ["O", 0.4632, 0.2754, 0.9457], ["Al", 0.8383, 0.3332, 0.3554], ["O", 0.5881, 0.52, 0.5812], ["O", 0.4366, 0.7159, 0.1422], ["O", 0.7748, 0.0487, 0.0482], ["Mg", 0.5762, 0.1094, 0.696], ["Mg", 0.5551, 0.6265, 0.4483], ["O", 0.0415, 0.4006, 0.0588], ["O", 0.1319, 0.6483, 0.0348], ["O", 0.7251, 0.0589, 0.6189], ["N", 0.7832, 0.2521, 0.8887], ["Mg", 0.6706, 0.1008, 0.4426], ["Mg", 0.3406, 0.0027, 0.6771], ["Al", 0.0645, 0.953, 0.7828], ["Al", 0.2852, 0.6666, 0.0445], ["O", 0.2279, 0.9494, 0.1564], ["O", 0.8897, 0.0428, 0.2718], ["Mg", 0.3863, 0.8827, 0.137], ["Al", 0.2279, 0.1569, 0.8031], ["O", 0.7047, 0.6759, 0.3599], ["Mg", 0.4267, 0.1084, 0.9347], ["O", 0.8161, 0.8177, 0.6393], ["Mg", 0.6136, 0.7797, 0.0921], ["N", 0.0803, 0.4412, 0.5531], ["Mg", 0.4181, 0.4877, 0.5703], ["Mg", 0.6402, 0.2801, 0.2393], ["O", 0.1769, 0.7275, 0.2744], ["N", 0.9396, 0.7647, 0.3984], ["O", 0.3735, 0.1638, 0.7432], ["O", 0.4573, 0.8604, 0.327], ["Mg", 0.9647, 0.2092, 0.8313], ["Al", 0.4115, 0.9634, 0.4336], ["Al", 0.2052, 0.0177, 0.2876], ["Mg", 0.115, 0.0653, 0.5388], ["O", 0.5072, 0.4685, 0.0551], ["O", 0.9388, 0.739, 0.1275], ["O", 0.963, 0.9952, 0.5564], ["Mg", 0.4628, 0.3288, 0.7818], ["Mg", 0.4823, 0.102, 0.2142], ["O", 0.129, 0.1432, 0.2457], ["O", 0.7345, 0.9396, 0.439], ["Al", 0.751, 0.017, 0.1983], ["O", 0.9, 0.271, 0.2125], ["Mg", 0.0718, 0.7298, 0.8821], ["N", 0.1327, 0.2751, 0.8287], ["O", 0.5999, 0.7878, 0.5326], ["Mg", 0.9809, 0.8026, 0.5944], ["Mg", 0.8261, 0.7501, 0.2534], ["O", 0.9333, 0.0335, 0.7863], ["O", 0.766, 0.4222, 0.247], ["O", 0.1733, 0.0364, 0.71], ["N", 0.3691, 0.627, 0.4696], ["O", 0.669, 0.2464, 0.0783], ["Mg", 0.5907, 0.6029, 0.9392], ["N", 0.5073, 0.5277, 0.3007], ["Mg", 0.6272, 0.8386, 0.3573], ["O", 0.4208, 0.9156, 0.7873], ["Mg", 0.793, 0.7014, 0.5079], ["Al", 0.2967, 0.5726, 0.7821], ["N", 0.3428, 0.0768, 0.3443], ["O", 0.2629, 0.311, 0.0922], ["Al", 0.9846, 0.1644, 0.2767], ["Mg", 0.2774, 0.2336, 0.2475], ["Mg", 0.1738, 0.3825, 0.7031], ["N", 0.2422, 0.385, 0.3459], ["O", 0.2026, 0.2098, 0.5303], ["O", 0.614, 0.2756, 0.6832], ["O", 0.0632, 0.8132, 0.7356], ["O", 0.6363, 0.8843, 0.7346], ["O", 0.3444, 0.4415, 0.7143], ["O", 0.2876, 0.819, 0.9946], ["O", 0.8626, 0.4438, 0.4567], ["Al", 0.4148, 0.3364, 0.0764], ["Al", 0.0834, 0.5901, 0.6262], ["O", 0.298, 0.5535, 0.1519], ["Mg", 0.3696, 0.195, 0.489], ["Al", 0.6985, 0.9056, 0.5873], ["Al", 0.2031, 0.9507, 0.0068], ["O", 0.9931, 0.1444, 0.9973], ["Mg", 0.9027, 0.9415, 0.4065], ["O", 0.9358, 0.6181, 0.9126]]}, "structure_after_r2scan": {"lattice_angstrom": [[11.451, -0.225, -0.074], [-0.225, 11.839, 0.096], [-0.074, 0.096, 11.448]], "sites_fractional": [["O", 0.3614, 0.6946, 0.7053], ["O", 0.5498, 0.7688, 0.9333], ["Mg", 0.4983, 0.8121, 0.6614], ["O", 0.7204, 0.647, 0.7685], ["O", 0.937, 0.6234, 0.6061], ["Mg", 0.1771, 0.4346, 0.178], ["O", 0.4542, 0.3388, 0.4834], ["Al", 0.7652, 0.2956, 0.7366], ["Al", 0.6655, 0.5157, 0.7125], ["O", 0.0374, 0.5455, 0.262], ["N", 0.1394, 0.5504, 0.7723], ["Al", 0.7609, 0.79, 0.7789], ["Al", 0.8318, 0.6848, 0.0107], ["Mg", 0.3881, 0.7773, 0.8671], ["N", 0.8003, 0.4415, 0.6911], ["O", 0.9878, 0.2552, 0.4037], ["Mg", 0.88, 0.5752, 0.7619], ["Mg", 0.63, 0.3643, 0.9639], ["N", 0.4556, 0.2768, 0.2239], ["Al", 0.9155, 0.3874, 0.5897], ["N", 0.7001, 0.6292, 0.0779], ["O", 0.5822, 0.4652, 0.8321], ["Mg", 0.3537, 0.7123, 0.3103], ["O", 0.2698, 0.0699, 0.9225], ["Al", 0.129, 0.3186, 0.4524], ["N", 0.1426, 0.7035, 0.5267], ["O", 0.4778, 0.0099, 0.0782], ["N", 0.8957, 0.2433, 0.6551], ["O", 0.8356, 0.8113, 0.9139], ["Mg", 0.1285, 0.2646, 0.9972], ["O", 0.1217, 0.941, 0.3985], ["Mg", 0.6274, 0.3565, 0.5243], ["O", 0.5888, 0.0856, 0.8656], ["Al", 0.0685, 0.6729, 0.1777], ["O", 0.3506, 0.8722, 0.5489], ["O", 0.0726, 0.9273, 0.9423], ["Al", 0.0974, 0.7901, 0.3961], ["Mg", 0.9614, 0.5774, 0.423], ["Al", 0.6909, 0.148, 0.9614], ["Mg", 0.5725, 0.9238, 0.8795], ["O", 0.5029, 0.0513, 0.5314], ["Mg", 0.9199, 0.009, 0.9684], ["O", 0.7052, 0.8676, 0.203], ["Mg", 0.6738, 0.5491, 0.2382], ["Al", 0.4192, 0.3849, 0.3365], ["O", 0.6401, 0.0905, 0.2707], ["Mg", 0.2105, 0.5373, 0.4143], ["Al", 0.8778, 0.0916, 0.6452], ["Al", 0.4436, 0.5573, 0.1658], ["O", 0.349, 0.6172, 0.9217], ["Mg", 0.0717, 0.5252, 0.9356], ["O", 0.7108, 0.2625, 0.4092], ["Mg", 0.8645, 0.2475, 0.0488], ["Mg", 0.9236, 0.4472, 0.167], ["Al", 0.2986, 0.725, 0.5614], ["O", 0.464, 0.2727, 0.9439], ["Al", 0.8416, 0.3322, 0.3541], ["O", 0.5881, 0.5182, 0.5777], ["O", 0.4365, 0.7149, 0.146], ["O", 0.7692, 0.0437, 0.0429], ["Mg", 0.5735, 0.1105, 0.691], ["Mg", 0.5504, 0.6226, 0.4431], ["O", 0.0446, 0.4099, 0.0555], ["O", 0.1294, 0.6628, 0.0347], ["O", 0.7266, 0.0585, 0.6191], ["N", 0.7848, 0.2565, 0.8876], ["Mg", 0.6726, 0.0981, 0.4429], ["Mg", 0.3394, 0.9901, 0.6753], ["Al", 0.0594, 0.9555, 0.7831], ["Al", 0.2857, 0.675, 0.0474], ["O", 0.2318, 0.9572, 0.1562], ["O", 0.8868, 0.0444, 0.2673], ["Mg", 0.39, 0.8856, 0.1454], ["Al", 0.2354, 0.151, 0.7906], ["O", 0.6992, 0.6767, 0.3566], ["Mg", 0.437, 0.1062, 0.9441], ["O", 0.8239, 0.8189, 0.6363], ["Mg", 0.6088, 0.7713, 0.0934], ["N", 0.085, 0.4424, 0.5475], ["Mg", 0.4162, 0.4831, 0.5665], ["Mg", 0.6409, 0.2754, 0.2387], ["O", 0.1751, 0.7396, 0.2739], ["N", 0.9364, 0.7656, 0.3999], ["O", 0.3766, 0.16, 0.7144], ["O", 0.4511, 0.8638, 0.3248], ["Mg", 0.9685, 0.2121, 0.8269], ["Al", 0.4117, 0.9637, 0.4337], ["Al", 0.2019, 0.0176, 0.2888], ["Mg", 0.1181, 0.0649, 0.5346], ["O", 0.4911, 0.469, 0.0546], ["O", 0.9337, 0.7266, 0.1289], ["O", 0.9612, 0.0092, 0.5536], ["Mg", 0.4656, 0.3283, 0.7772], ["Mg", 0.4776, 0.1021, 0.2218], ["O", 0.1255, 0.14, 0.2518], ["O", 0.7372, 0.9404, 0.4372], ["Al", 0.7451, 0.0153, 0.1954], ["O", 0.9033, 0.2766, 0.2105], ["Mg", 0.0322, 0.7589, 0.9121], ["N", 0.1422, 0.2623, 0.821], ["O", 0.6049, 0.7858, 0.5322], ["Mg", 0.9876, 0.7894, 0.5998], ["Mg", 0.8234, 0.7541, 0.2546], ["O", 0.9343, 0.0397, 0.7876], ["O", 0.7696, 0.4224, 0.243], ["O", 0.1745, 0.0281, 0.7047], ["N", 0.3645, 0.6235, 0.4662], ["O", 0.6725, 0.2451, 0.0779], ["Mg", 0.5697, 0.5974, 0.941], ["N", 0.5079, 0.5159, 0.3021], ["Mg", 0.6237, 0.8394, 0.3578], ["O", 0.43, 0.9126, 0.7822], ["Mg", 0.7846, 0.7081, 0.5081], ["Al", 0.2988, 0.5705, 0.7838], ["N", 0.3388, 0.0769, 0.3539], ["O", 0.2617, 0.3139, 0.0929], ["Al", 0.981, 0.1672, 0.2748], ["Mg", 0.2745, 0.231, 0.252], ["Mg", 0.1739, 0.3832, 0.7064], ["N", 0.2425, 0.3801, 0.3447], ["O", 0.199, 0.2113, 0.5316], ["O", 0.6138, 0.2743, 0.6807], ["O", 0.0518, 0.8145, 0.7513], ["O", 0.6483, 0.8792, 0.7364], ["O", 0.3484, 0.4438, 0.7173], ["O", 0.2929, 0.8246, 0.9976], ["O", 0.8635, 0.4424, 0.4533], ["Al", 0.415, 0.332, 0.075], ["Al", 0.0865, 0.5843, 0.6255], ["O", 0.2882, 0.5636, 0.1592], ["Mg", 0.3696, 0.1909, 0.5107], ["Al", 0.7065, 0.9074, 0.5879], ["Al", 0.2128, 0.9538, 0.0049], ["O", 0.9925, 0.1591, 0.0006], ["Mg", 0.9077, 0.943, 0.4062], ["O", 0.9281, 0.6105, 0.9198]]}, "run_times": ["r²SCAN and HSE06 on the channel's crystal in our DFT code (8 atoms): 8 s on 16 vCPUs (Intel Xeon).", "melt, quench and vibrations of the glass with PET-MAD, 6 runs (136 atoms): 2,741 to 2,899 s each on 4 vCPUs (AMD EPYC).", "r²SCAN relaxation of the glass in our DFT code, 6 runs (136 atoms): 230 to 442 s each on 16 vCPUs (Intel Xeon).", "levels of the glass in our DFT code, once with HSE06 and twice with dielectric-dependent PBE0, 6 runs (136 atoms): 457 to 921 s each on 16 vCPUs (Intel Xeon).", "melt and quench of the insulator on the channel with PET-MAD, 10 runs (304 atoms): 1,150 to 2,002 s each on 16 vCPUs (AMD EPYC).", "r²SCAN relaxation of the stack in our DFT code, 10 runs (400 atoms): 253 to 696 s each on 16 vCPUs (Intel Xeon)."]}